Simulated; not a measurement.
{"formula": "MgSb2Se4", "space_group": "Cmc2_1", "property": "electric field gradients and quadrupole couplings", "method": {"name": "r²SCAN+rVV10", "program": "dft", "known_error": "In our tests on 74 crystals, 83 quadrupole couplings of various elements lay typically 10% from the measured ones, and within 25% four times in five, though small ones can be far off."}, "notes": ["The gradients are for atoms at rest. Vzz is the tensor's principal value of largest size. A coupling is the size of eQVzz/h, for the isotope's tabulated quadrupole moment Q (Stone, IAEA, INDC(NDS)-0833, 2021). A site's number counts its element's sites in the structure's order.", "Spin–orbit coupling is left out, which can move the gradients at and beside Sb. In our tests it moved some heavy elements' by next to nothing, and Bi's in Bi₂Se₃ by over half.", "The remaining notes are on the crystal's structure and ground state.", "The gap in r²SCAN+rVV10 is typically 20 to 30% too narrow, by our tests."], "values": {"sites": {"Mg": {"Vzz_1e21_V_per_m2": -0.56, "asymmetry": 0.12, "isotope": "25Mg", "quadrupole_coupling_size_MHz": 2.72, "highest_NQR_line_MHz": 0.812}, "Sb1": {"Vzz_1e21_V_per_m2": -14.8, "asymmetry": 0.02, "Vzz_axis": "at 30° to its shortest bond (to Se)", "isotope": "121Sb", "quadrupole_coupling_size_MHz": 194, "highest_NQR_line_MHz": 58.2}, "Sb2": {"Vzz_1e21_V_per_m2": -17.4, "asymmetry": 0.08, "Vzz_axis": "at 31° to its shortest bond (to Se)", "isotope": "121Sb", "quadrupole_coupling_size_MHz": 228, "highest_NQR_line_MHz": 68.5}, "Se1": {"Vzz_1e21_V_per_m2": -25.9, "asymmetry": 0.22}, "Se2": {"Vzz_1e21_V_per_m2": -24.5, "asymmetry": 0.28}, "Se3": {"Vzz_1e21_V_per_m2": 21.0, "asymmetry": 0.39}, "Se4": {"Vzz_1e21_V_per_m2": 24.5, "asymmetry": 0.34}}}, "structure": {"cell": {"a": 3.965, "b": 13.313, "c": 14.28}, "sites": [["Mg", "4a", 0, 0.1221, 0], ["Sb", "4a", 0, 0.1754, 0.377], ["Sb", "4a", 0, 0.4173, 0.1305], ["Se", "4a", 0, 0.0476, 0.1749], ["Se", "4a", 0, 0.1968, 0.8242], ["Se", "4a", 0, 0.2452, 0.5477], ["Se", "4a", 0, 0.4857, 0.9593]], "relaxed_in": "r²SCAN+rVV10", "starting_structure": "a calculated one, made by putting other elements into a structure from the Materials Project or the Crystallography Open Database and relaxing it with the learned potential PET-OMat"}, "ground_state": {"method": "r²SCAN+rVV10", "program": "dft", "energy_above_hull_meV_per_atom": 0, "magnetic_order": "none"}, "notes_on_the_results": {"notes": ["By Löwdin's projections, Sb1's p orbital along the axis of Vzz holds 0.91 electrons, and the two across it 0.78 each on average; Sb2's p orbital along the axis of Vzz holds 0.93 electrons, and the two across it 0.78 each on average. These counts move charge from anions to cations, so they compare only between sites with like neighbours, and to about 0.03 electron. In our tests an imbalance of under 0.2 electron followed the gradient poorly."]}, "run_times": {"this_property": ["r²SCAN+rVV10 single point with electric field gradients (14 atoms, 180 k-points): 28 s on 16 vCPUs (Intel Xeon).", "r²SCAN+rVV10 single point (14 atoms, 180 k-points): 27 s on 16 vCPUs (AMD EPYC).", "Together these used 15 vCPU-minutes."]}}